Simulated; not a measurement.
{"material": "amorphous Ta₀.₉B₀.₁O₂.₄ on Si", "family": "amorphous insulators on silicon, germanium and other cubic channels", "design": {"channel": "Si", "host": "Ta", "guest": "B", "share": 0.1, "nitrogen": 0}, "what": "one periodic stack of amorphous Ta₀.₉B₀.₁O₂.₄ and Si(001), with two interfaces", "formula": "Ta29B3O93Si88", "method": "A stack is periodic, with two abrupt interfaces on Si(001), and has no native oxide, interlayer, hydrogen or fixed charge. The insulator has just enough extra anions to take the electrons of the faces' cut bonds. The insulator was melted and quenched between the faces by the learned potential PET-MAD, with every mass set to 25 u, under restraints that keep the channel whole, its back bonds free of anions, the anions apart and the film unpolarised. Then r²SCAN relaxed it for up to about eight steps at one k-point, with the channel's inner planes held, and lined up the two sides by the potentials at their atoms. The insulator's edges are medians over 6 cells of the glass alone, which PET-MAD quenched and r²SCAN relaxed. They are from PBE0 with 1/ε∞ of exact exchange, in one snapshot of PET-MAD's zero-point and 300 K vibrations. The channel's edges are HSE06's at r²SCAN's lattice, with the valence edge raised as spin–orbit coupling raises r²SCAN's. The code is our DFT code, but for the channel's lattice and spin–orbit shift and the glass's ε∞, which are VASP's.", "check_against_measurements": {"summary": "This method failed its check, against internal photoemission from one group on 12 channels and photoemission from seven groups on silicon. Between channels, a change in the insulator's conduction edge over the channel's valence edge was 0.68 eV off (root mean square), where 0.5 was allowed and predicting no change gives 0.70. A change of insulator was 0.69 eV off for electrons, against 0.64, and 0.87 for holes, against 0.92. Without silica, both were about twice as far off as predicting no change. Against internal photoemission, the conduction edges of insulators other than silica lay 0.5 eV too low on silicon, on average, and 0.5 eV too high on germanium. Barriers for holes were 0.7 eV too high on average, and Al₂O₃'s and HfO₂'s on silicon 0.9 to 2.3 eV too high. Nine of the alloy channels weren't compared, SiGe among them. The channel's gap, which the barrier for electrons subtracts, is unchecked, as are the density, the permittivity and the bonds.", "properties": {}}, "caveats": ["The potential feels no long-range field, and it sets where the ions near the interface end up, and so the interface's dipole. Melting eight pairs again in r²SCAN moved their mean barriers by up to 0.7 eV, and the standard errors leave that out.", "A stack has a gap if r²SCAN gives it over 0.3 eV at its one k-point. The others are averaged in, and the mean is unsound if they are the majority.", "By our own rule, a cell is partly crystallised if its cations' strongest Bragg peak is over half a perfect crystal's. Glassy ones have 0.15 to 0.4 of it, and some lie between.", "The hybrid's gaps of these glasses can miss those of real films by about 2 eV either way. Silica's is 9.9 eV against a measured 8.9 (Afanas'ev and Stesmans, 2000)."], "against_photoemission": "This very pair wasn't compared. In the check's Ta₂O₅ on Si, the barrier for holes is 0.53 eV above one group's measured value. This design may miss by another amount.", "this_stack": {"electron_barrier_ev": 0.334, "hole_barrier_ev": 4.141, "r2scan_gap_at_one_k_point_ev": 0.52}, "mean_of_all_stacks": {"electron_barrier_ev": 0.536, "hole_barrier_ev": 3.937, "percent_with_a_gap": 80.0}, "partly_crystallised": false, "strongest_bragg_peak_of_the_cations": 0.247, "mean_atom_of_the_channel_faces": {"bonds_to_insulator_anions": 2.062, "bonds_to_insulator_cations": 0.0, "bonds_along_the_face": 0.0, "share_with_under_four_bonds": 0.0}, "largest_force_left_ev_angstrom": 0.098, "quench_ps": 13.8, "structure_from_learned_potential": {"lattice_angstrom": [[10.88, 0.0, 0.0], [0.0, 10.88, 0.0], [0.0, 0.0, 31.506]], "sites_fractional": [["Si", 0.0145, 0.0407, 0.4348], ["Si", 0.2508, 0.2347, 0.4344], ["Si", 0.0262, 0.5147, 0.4291], ["Si", 0.2261, 0.722, 0.4303], ["Si", 0.5082, 0.0149, 0.4306], ["Si", 0.7256, 0.2087, 0.433], ["Si", 0.4566, 0.4576, 0.4305], ["Si", 0.7356, 0.7337, 0.4323], ["Si", 0.129, 0.3653, 0.3889], ["Si", 0.371, 0.1213, 0.387], ["Si", 0.1163, 0.8775, 0.3937], ["Si", 0.3706, 0.6166, 0.3881], ["Si", 0.6214, 0.366, 0.3925], ["Si", 0.8703, 0.1211, 0.3865], ["Si", 0.6215, 0.871, 0.3895], ["Si", 0.8758, 0.6227, 0.3897], ["Si", 0.9968, 0.2503, 0.3454], ["Si", 0.2449, 0.9939, 0.3465], ["Si", 0.9981, 0.752, 0.3469], ["Si", 0.2457, 0.495, 0.3446], ["Si", 0.4993, 0.2475, 0.3456], ["Si", 0.7466, 0.994, 0.3451], ["Si", 0.4968, 0.7464, 0.3462], ["Si", 0.7468, 0.4953, 0.3479], ["Si", 0.125, 0.125, 0.3022], ["Si", 0.375, 0.375, 0.3022], ["Si", 0.125, 0.625, 0.3022], ["Si", 0.375, 0.875, 0.3022], ["Si", 0.625, 0.125, 0.3022], ["Si", 0.875, 0.375, 0.3022], ["Si", 0.625, 0.625, 0.3022], ["Si", 0.875, 0.875, 0.3022], ["Si", 0.0, 0.0, 0.259], ["Si", 0.25, 0.25, 0.259], ["Si", 0.0, 0.5, 0.259], ["Si", 0.25, 0.75, 0.259], ["Si", 0.5, 0.0, 0.259], ["Si", 0.75, 0.25, 0.259], ["Si", 0.5, 0.5, 0.259], ["Si", 0.75, 0.75, 0.259], ["Si", 0.125, 0.375, 0.2158], ["Si", 0.375, 0.125, 0.2158], ["Si", 0.125, 0.875, 0.2158], ["Si", 0.375, 0.625, 0.2158], ["Si", 0.625, 0.375, 0.2158], ["Si", 0.875, 0.125, 0.2158], ["Si", 0.625, 0.875, 0.2158], ["Si", 0.875, 0.625, 0.2158], ["Si", 0.0, 0.25, 0.1727], ["Si", 0.25, 0.0, 0.1727], ["Si", 0.0, 0.75, 0.1727], ["Si", 0.25, 0.5, 0.1727], ["Si", 0.5, 0.25, 0.1727], ["Si", 0.75, 0.0, 0.1727], ["Si", 0.5, 0.75, 0.1727], ["Si", 0.75, 0.5, 0.1727], ["Si", 0.125, 0.125, 0.1295], ["Si", 0.375, 0.375, 0.1295], ["Si", 0.125, 0.625, 0.1295], ["Si", 0.375, 0.875, 0.1295], ["Si", 0.625, 0.125, 0.1295], ["Si", 0.875, 0.375, 0.1295], ["Si", 0.625, 0.625, 0.1295], ["Si", 0.875, 0.875, 0.1295], ["Si", 0.0003, 0.0033, 0.0849], ["Si", 0.2449, 0.255, 0.0856], ["Si", 0.0025, 0.5018, 0.0852], ["Si", 0.2467, 0.7476, 0.0869], ["Si", 0.4959, 0.0086, 0.0895], ["Si", 0.75, 0.2515, 0.0849], ["Si", 0.504, 0.5005, 0.0859], ["Si", 0.7502, 0.7479, 0.0872], ["Si", 0.1287, 0.3839, 0.0393], ["Si", 0.3768, 0.1322, 0.0453], ["Si", 0.124, 0.8704, 0.0429], ["Si", 0.376, 0.6268, 0.0446], ["Si", 0.6296, 0.3796, 0.0404], ["Si", 0.8816, 0.1363, 0.0404], ["Si", 0.6258, 0.8868, 0.0506], ["Si", 0.8745, 0.6246, 0.0426], ["Si", 0.9798, 0.2886, 0.9952], ["Si", 0.2669, 0.9884, 0.0058], ["Si", 0.975, 0.7689, 0.9992], ["Si", 0.2907, 0.4778, 0.998], ["Si", 0.491, 0.2627, 0.9996], ["Si", 0.771, 0.9808, 0.006], ["Si", 0.4754, 0.791, 0.0108], ["Si", 0.7675, 0.4933, 0.9955], ["Ta", 0.1433, 0.2302, 0.683], ["O", 0.6608, 0.0128, 0.7921], ["Ta", 0.6338, 0.6989, 0.9216], ["O", 0.2528, 0.536, 0.7666], ["Ta", 0.706, 0.8126, 0.5343], ["O", 0.6709, 0.8682, 0.7131], ["O", 0.948, 0.259, 0.5446], ["Ta", 0.789, 0.5299, 0.6875], ["O", 0.9131, 0.0639, 0.8098], ["O", 0.0472, 0.5219, 0.5799], ["O", 0.7563, 0.7159, 0.579], ["O", 0.9978, 0.8335, 0.8537], ["O", 0.3401, 0.7704, 0.9171], ["Ta", 0.3608, 0.9193, 0.8884], ["O", 0.5552, 0.1945, 0.9594], ["Ta", 0.6389, 0.4123, 0.7556], ["Ta", 0.0166, 0.9165, 0.8017], ["O", 0.6799, 0.2509, 0.7796], ["Ta", 0.1205, 0.5614, 0.7314], ["O", 0.7117, 0.0122, 0.9601], ["O", 0.6159, 0.1107, 0.446], ["O", 0.1354, 0.6371, 0.8867], ["O", 0.2559, 0.5628, 0.6329], ["O", 0.8034, 0.3923, 0.722], ["O", 0.8214, 0.0451, 0.7166], ["O", 0.6333, 0.6275, 0.4454], ["O", 0.3469, 0.7105, 0.5535], ["O", 0.3731, 0.9015, 0.8306], ["O", 0.142, 0.7159, 0.7031], ["O", 0.3079, 0.3129, 0.8075], ["O", 0.9982, 0.7227, 0.9501], ["O", 0.6257, 0.6257, 0.5213], ["Ta", 0.3782, 0.5796, 0.589], ["O", 0.4879, 0.3288, 0.7322], ["Ta", 0.5663, 0.9675, 0.7454], ["O", 0.7552, 0.4945, 0.7943], ["O", 0.0171, 0.9741, 0.7302], ["O", 0.1235, 0.6204, 0.4455], ["Ta", 0.8534, 0.1197, 0.5247], ["O", 0.6254, 0.5314, 0.7102], ["B", 0.6057, 0.2614, 0.5517], ["O", 0.9746, 0.4536, 0.4733], ["O", 0.8889, 0.8301, 0.7743], ["Ta", 0.3146, 0.2729, 0.5368], ["O", 0.7028, 0.182, 0.5508], ["O", 0.3685, 0.4331, 0.5617], ["O", 0.8224, 0.6857, 0.7097], ["O", 0.2008, 0.9721, 0.8894], ["O", 0.3502, 0.3596, 0.4404], ["O", 0.2429, 0.172, 0.5783], ["O", 0.1297, 0.2003, 0.8645], ["Ta", 0.8466, 0.8585, 0.716], ["O", 0.5663, 0.8868, 0.9052], ["Ta", 0.1526, 0.0239, 0.59], ["O", 0.7931, 0.7277, 0.8947], ["O", 0.4866, 0.2272, 0.5423], ["O", 0.3384, 0.4459, 0.8731], ["B", 0.9402, 0.077, 0.7192], ["Ta", 0.3734, 0.8581, 0.5167], ["O", 0.2553, 0.9417, 0.7144], ["O", 0.3803, 0.895, 0.9912], ["O", 0.8724, 0.3896, 0.9832], ["O", 0.4978, 0.4977, 0.4798], ["Ta", 0.2985, 0.9188, 0.7747], ["Ta", 0.3034, 0.6073, 0.897], ["O", 0.1947, 0.051, 0.9672], ["O", 0.0875, 0.3147, 0.6308], ["O", 0.682, 0.1242, 0.8723], ["Ta", 0.1653, 0.2225, 0.807], ["O", 0.2904, 0.7684, 0.4747], ["Ta", 0.9082, 0.447, 0.8137], ["O", 0.0457, 0.337, 0.7944], ["Ta", 0.5958, 0.0612, 0.9193], ["Ta", 0.1253, 0.8803, 0.6791], ["O", 0.539, 0.855, 0.5401], ["Ta", 0.3989, 0.1911, 0.721], ["O", 0.7828, 0.9616, 0.5429], ["O", 0.9518, 0.8551, 0.6673], ["O", 0.3875, 0.3666, 0.9872], ["O", 0.9601, 0.0277, 0.9135], ["O", 0.3179, 0.2173, 0.6686], ["O", 0.1671, 0.3737, 0.5266], ["O", 0.992, 0.5548, 0.7689], ["O", 0.4412, 0.9605, 0.4733], ["O", 0.4497, 0.8422, 0.7553], ["O", 0.5226, 0.4803, 0.7968], ["O", 0.1235, 0.0697, 0.652], ["Ta", 0.9684, 0.7001, 0.8909], ["O", 0.8687, 0.8726, 0.9952], ["O", 0.6256, 0.382, 0.5635], ["O", 0.3357, 0.647, 0.8359], ["O", 0.4045, 0.0724, 0.7689], ["O", 0.1568, 0.8169, 0.784], ["O", 0.0049, 0.0406, 0.5664], ["O", 0.7754, 0.7895, 0.4788], ["O", 0.7995, 0.223, 0.4777], ["O", 0.8457, 0.2968, 0.8371], ["O", 0.9916, 0.1875, 0.7106], ["Ta", 0.9983, 0.4162, 0.5309], ["O", 0.5604, 0.7382, 0.9734], ["O", 0.1777, 0.8663, 0.6226], ["O", 0.1554, 0.4169, 0.6982], ["O", 0.9312, 0.5465, 0.8608], ["O", 0.2883, 0.1957, 0.4857], ["O", 0.1259, 0.1372, 0.4382], ["O", 0.4254, 0.0754, 0.9053], ["O", 0.2664, 0.5437, 0.953], ["O", 0.8402, 0.4948, 0.5438], ["O", 0.163, 0.0405, 0.7983], ["B", 0.588, 0.5829, 0.4827], ["O", 0.2594, 0.951, 0.546], ["Ta", 0.361, 0.4884, 0.8148], ["Ta", 0.7614, 0.149, 0.8189], ["Ta", 0.0993, 0.1042, 0.9172], ["O", 0.5151, 0.615, 0.8953], ["O", 0.7629, 0.4982, 0.6298], ["O", 0.9467, 0.0311, 0.4812], ["O", 0.5372, 0.5925, 0.6058], ["Ta", 0.097, 0.4851, 0.6341], ["O", 0.2201, 0.2078, 0.7397], ["Ta", 0.7, 0.5351, 0.5745], ["O", 0.7166, 0.5649, 0.9537], ["O", 0.9806, 0.5455, 0.6726], ["O", 0.5269, 0.0831, 0.7018], ["O", 0.0433, 0.2435, 0.952]]}, "structure_after_r2scan": {"lattice_angstrom": [[10.88, 0.0, 0.0], [0.0, 10.88, 0.0], [0.0, 0.0, 31.506]], "sites_fractional": [["Si", 0.0154, 0.0416, 0.4323], ["Si", 0.2514, 0.2346, 0.4329], ["Si", 0.0262, 0.5168, 0.4273], ["Si", 0.2261, 0.7217, 0.4285], ["Si", 0.5117, 0.015, 0.4281], ["Si", 0.7259, 0.2094, 0.4306], ["Si", 0.4552, 0.4569, 0.4302], ["Si", 0.7382, 0.7357, 0.4303], ["Si", 0.1295, 0.3672, 0.3886], ["Si", 0.3728, 0.1215, 0.3862], ["Si", 0.1182, 0.8786, 0.3931], ["Si", 0.3712, 0.6161, 0.3878], ["Si", 0.6207, 0.3676, 0.3925], ["Si", 0.8708, 0.1224, 0.3851], ["Si", 0.6237, 0.8713, 0.3882], ["Si", 0.8765, 0.6234, 0.3886], ["Si", 0.9982, 0.2516, 0.3448], ["Si", 0.2458, 0.9947, 0.3458], ["Si", 0.9996, 0.753, 0.3462], ["Si", 0.2462, 0.4958, 0.3441], ["Si", 0.5002, 0.2482, 0.3451], ["Si", 0.7474, 0.9949, 0.3441], ["Si", 0.4972, 0.7458, 0.3457], ["Si", 0.746, 0.4956, 0.3473], ["Si", 0.125, 0.125, 0.3022], ["Si", 0.375, 0.375, 0.3022], ["Si", 0.125, 0.625, 0.3022], ["Si", 0.375, 0.875, 0.3022], ["Si", 0.625, 0.125, 0.3022], ["Si", 0.875, 0.375, 0.3022], ["Si", 0.625, 0.625, 0.3022], ["Si", 0.875, 0.875, 0.3022], ["Si", 0.0, 0.0, 0.259], ["Si", 0.25, 0.25, 0.259], ["Si", 0.0, 0.5, 0.259], ["Si", 0.25, 0.75, 0.259], ["Si", 0.5, 0.0, 0.259], ["Si", 0.75, 0.25, 0.259], ["Si", 0.5, 0.5, 0.259], ["Si", 0.75, 0.75, 0.259], ["Si", 0.125, 0.375, 0.2158], ["Si", 0.375, 0.125, 0.2158], ["Si", 0.125, 0.875, 0.2158], ["Si", 0.375, 0.625, 0.2158], ["Si", 0.625, 0.375, 0.2158], ["Si", 0.875, 0.125, 0.2158], ["Si", 0.625, 0.875, 0.2158], ["Si", 0.875, 0.625, 0.2158], ["Si", 0.0, 0.25, 0.1727], ["Si", 0.25, 0.0, 0.1727], ["Si", 0.0, 0.75, 0.1727], ["Si", 0.25, 0.5, 0.1727], ["Si", 0.5, 0.25, 0.1727], ["Si", 0.75, 0.0, 0.1727], ["Si", 0.5, 0.75, 0.1727], ["Si", 0.75, 0.5, 0.1727], ["Si", 0.125, 0.125, 0.1295], ["Si", 0.375, 0.375, 0.1295], ["Si", 0.125, 0.625, 0.1295], ["Si", 0.375, 0.875, 0.1295], ["Si", 0.625, 0.125, 0.1295], ["Si", 0.875, 0.375, 0.1295], ["Si", 0.625, 0.625, 0.1295], ["Si", 0.875, 0.875, 0.1295], ["Si", 0.0021, 0.0001, 0.0848], ["Si", 0.2466, 0.2541, 0.0854], ["Si", 0.0024, 0.5025, 0.0853], ["Si", 0.2489, 0.7465, 0.0859], ["Si", 0.496, 0.0085, 0.0885], ["Si", 0.7539, 0.2454, 0.0859], ["Si", 0.5039, 0.5009, 0.0865], ["Si", 0.7496, 0.7486, 0.087], ["Si", 0.1313, 0.3859, 0.0398], ["Si", 0.3737, 0.1296, 0.0434], ["Si", 0.1238, 0.8679, 0.0414], ["Si", 0.3834, 0.6298, 0.0429], ["Si", 0.6271, 0.3705, 0.0443], ["Si", 0.8845, 0.1313, 0.0398], ["Si", 0.6293, 0.8891, 0.0493], ["Si", 0.8725, 0.6242, 0.042], ["Si", 0.9889, 0.282, 0.9969], ["Si", 0.2679, 0.9828, 0.0035], ["Si", 0.9695, 0.7707, 0.9984], ["Si", 0.2903, 0.4838, 0.9985], ["Si", 0.4864, 0.2678, 0.0005], ["Si", 0.7694, 0.9835, 0.0029], ["Si", 0.4857, 0.7927, 0.0077], ["Si", 0.7708, 0.472, 0.0019], ["Ta", 0.1509, 0.2359, 0.6806], ["O", 0.6658, 0.0184, 0.7899], ["Ta", 0.6426, 0.654, 0.9258], ["O", 0.2524, 0.5468, 0.766], ["Ta", 0.714, 0.8122, 0.5323], ["O", 0.6768, 0.8772, 0.7107], ["O", 0.9548, 0.2572, 0.5415], ["Ta", 0.795, 0.5361, 0.6872], ["O", 0.9142, 0.0678, 0.8083], ["O", 0.0598, 0.5222, 0.5766], ["O", 0.7631, 0.7146, 0.5776], ["O", 0.9857, 0.835, 0.8534], ["O", 0.3421, 0.7802, 0.9134], ["Ta", 0.3672, 0.9338, 0.8868], ["O", 0.553, 0.2133, 0.9584], ["Ta", 0.6417, 0.4224, 0.7558], ["Ta", 0.0197, 0.9235, 0.8031], ["O", 0.6798, 0.2592, 0.7795], ["Ta", 0.1223, 0.5675, 0.7289], ["O", 0.7035, 0.0248, 0.9588], ["O", 0.6178, 0.1111, 0.4445], ["O", 0.1386, 0.651, 0.8849], ["O", 0.2608, 0.5681, 0.6321], ["O", 0.8064, 0.3985, 0.7223], ["O", 0.8271, 0.0551, 0.7155], ["O", 0.6326, 0.6334, 0.4439], ["O", 0.3527, 0.7103, 0.5513], ["O", 0.3834, 0.9172, 0.8286], ["O", 0.1427, 0.7231, 0.7021], ["O", 0.317, 0.3196, 0.8037], ["O", 0.998, 0.7201, 0.9495], ["O", 0.6376, 0.6224, 0.5195], ["Ta", 0.3809, 0.5804, 0.5872], ["O", 0.4962, 0.339, 0.7289], ["Ta", 0.5705, 0.9734, 0.7433], ["O", 0.7595, 0.5008, 0.7952], ["O", 0.023, 0.9831, 0.7283], ["O", 0.1237, 0.621, 0.4446], ["Ta", 0.8557, 0.1213, 0.5218], ["O", 0.6328, 0.5442, 0.7116], ["B", 0.6097, 0.2634, 0.549], ["O", 0.9712, 0.4572, 0.4718], ["O", 0.8998, 0.8365, 0.7722], ["Ta", 0.3195, 0.2733, 0.5326], ["O", 0.7053, 0.1827, 0.5492], ["O", 0.3658, 0.4349, 0.5597], ["O", 0.8288, 0.6954, 0.7068], ["O", 0.2015, 0.9811, 0.8823], ["O", 0.3497, 0.3598, 0.4438], ["O", 0.2514, 0.1764, 0.5761], ["O", 0.1393, 0.2137, 0.8627], ["Ta", 0.8527, 0.8678, 0.7145], ["O", 0.5528, 0.9189, 0.9003], ["Ta", 0.1624, 0.0269, 0.5877], ["O", 0.7893, 0.7038, 0.897], ["O", 0.4918, 0.2312, 0.5376], ["O", 0.3196, 0.454, 0.8696], ["B", 0.9465, 0.0858, 0.7176], ["Ta", 0.3779, 0.8572, 0.5138], ["O", 0.2599, 0.9454, 0.7136], ["O", 0.3847, 0.8918, 0.9889], ["O", 0.877, 0.3785, 0.9844], ["O", 0.5013, 0.5004, 0.4787], ["Ta", 0.303, 0.9252, 0.7743], ["Ta", 0.3062, 0.6141, 0.8976], ["O", 0.1991, 0.0369, 0.9624], ["O", 0.0966, 0.3204, 0.6285], ["O", 0.6785, 0.1424, 0.8699], ["Ta", 0.1737, 0.2304, 0.8054], ["O", 0.2907, 0.7689, 0.4729], ["Ta", 0.915, 0.4509, 0.8115], ["O", 0.0542, 0.3441, 0.791], ["Ta", 0.5888, 0.0815, 0.9179], ["Ta", 0.1303, 0.8894, 0.6776], ["O", 0.5465, 0.8517, 0.5352], ["Ta", 0.4064, 0.1998, 0.7194], ["O", 0.7879, 0.9626, 0.5413], ["O", 0.9566, 0.8661, 0.6656], ["O", 0.3861, 0.373, 0.9865], ["O", 0.9647, 0.0403, 0.9081], ["O", 0.3254, 0.2222, 0.6668], ["O", 0.1713, 0.3726, 0.5206], ["O", 0.9906, 0.5594, 0.7651], ["O", 0.4424, 0.9604, 0.4705], ["O", 0.4532, 0.8492, 0.7532], ["O", 0.5249, 0.4868, 0.7965], ["O", 0.131, 0.0759, 0.6502], ["Ta", 0.9711, 0.6994, 0.8906], ["O", 0.8646, 0.8742, 0.9892], ["O", 0.6294, 0.3833, 0.562], ["O", 0.348, 0.6579, 0.8355], ["O", 0.4092, 0.0798, 0.7667], ["O", 0.1612, 0.8251, 0.7854], ["O", 0.0147, 0.0394, 0.5646], ["O", 0.7814, 0.7911, 0.4768], ["O", 0.8002, 0.2244, 0.4758], ["O", 0.8541, 0.3006, 0.8338], ["O", 0.9981, 0.1953, 0.708], ["Ta", 0.0045, 0.4153, 0.528], ["O", 0.5757, 0.7505, 0.9678], ["O", 0.1857, 0.8717, 0.6218], ["O", 0.1618, 0.4232, 0.6961], ["O", 0.9431, 0.5455, 0.8591], ["O", 0.2891, 0.1864, 0.4838], ["O", 0.1219, 0.1433, 0.4371], ["O", 0.4135, 0.0959, 0.9061], ["O", 0.2664, 0.5507, 0.9526], ["O", 0.8476, 0.49, 0.546], ["O", 0.1664, 0.0488, 0.7962], ["B", 0.5923, 0.5844, 0.4812], ["O", 0.2675, 0.952, 0.5444], ["Ta", 0.3613, 0.5007, 0.8133], ["Ta", 0.7619, 0.1553, 0.8179], ["Ta", 0.107, 0.1094, 0.9145], ["O", 0.5067, 0.5968, 0.8994], ["O", 0.7612, 0.5004, 0.6307], ["O", 0.9467, 0.0307, 0.479], ["O", 0.5405, 0.5914, 0.6035], ["Ta", 0.1031, 0.491, 0.6318], ["O", 0.2262, 0.2134, 0.7372], ["Ta", 0.7046, 0.5363, 0.5737], ["O", 0.7033, 0.5243, 0.958], ["O", 0.9845, 0.548, 0.6708], ["O", 0.5332, 0.0912, 0.7001], ["O", 0.0557, 0.2416, 0.9532]]}, "definitions": "The barrier for holes is the channel's valence edge less the insulator's, and that for electrons is the insulator's conduction edge less the channel's. By our own rule, the glass's valence edge passes over one filled level for every 20 anions, which in oxides usually puts it 0.2 to 0.7 eV under the highest, and with nitrogen can put it further. Its conduction edge passes over up to as many empty levels that are spread over fewer than ten atoms.", "run_times": ["r²SCAN and HSE06 on the channel's crystal in our DFT code (8 atoms): 26 s on 16 vCPUs (Intel Xeon).", "melt, quench and vibrations of the glass with PET-MAD, 6 runs (102 atoms): 1,317 to 2,329 s each on 4 vCPUs (AMD EPYC, Intel Xeon).", "r²SCAN relaxation of the glass in our DFT code, 6 runs (102 atoms): 221 to 754 s each on 16 vCPUs (AMD EPYC, Intel Xeon).", "levels of the glass in our DFT code, once with HSE06 and twice with dielectric-dependent PBE0, 6 runs (102 atoms): 272 to 365 s each on 16 vCPUs (AMD EPYC, Intel Xeon).", "melt and quench of the insulator on the channel with PET-MAD, 10 runs (213 atoms): 473 to 894 s each on 16 vCPUs (Intel Xeon).", "r²SCAN relaxation of the stack in our DFT code, 10 runs (213 atoms): 121 to 299 s each on 16 vCPUs (AMD EPYC, Intel Xeon)."]}